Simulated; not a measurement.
{"formula": "Ba2ZnS3", "space_group": "Pnma", "property": "spin–orbit splittings at the band edges", "method": {"name": "r²SCAN with spin–orbit coupling", "program": "dft", "known_error": "In our tests on 11 semiconductors with no atom heavier than tellurium, r²SCAN's split-off energies were typically 5% under the measured ones (in Carrier and Wei, arXiv:cond-mat/0403409), while its gaps are usually too narrow, and its spin splittings have had only one test against measurement (Sakano et al., arXiv:1205.3005)."}, "notes": ["The bands, and so the gap, were made self-consistent with spin–orbit coupling, with no atom moved.", "The crystal has an inversion, which with time reversal keeps every level twofold, so no band's spins are split.", "The remaining notes are on the crystal's structure and ground state.", "The gap in r²SCAN+rVV10 is typically 20 to 30% too narrow, by our tests."], "caution": "Some of these results are doubtful; see the notes after them.", "structure": {"cell": {"a": 8.78, "b": 4.242, "c": 16.987}, "sites": [["Ba", "4c", 0.0808, 0.25, 0.2124], ["Ba", "4c", 0.2481, 0.25, 0.9553], ["Zn", "4c", 0.1358, 0.25, 0.6348], ["S", "4c", 0.1813, 0.25, 0.771], ["S", "4c", 0.3714, 0.25, 0.5714], ["S", "4c", 0.491, 0.25, 0.102]], "relaxed_in": "r²SCAN+rVV10", "starting_structure": "a calculated one from the Materials Project"}, "values": {"r²SCAN_gap_without_the_coupling_eV": 2.42, "r²SCAN_gap_with_the_coupling_eV": 2.39, "valence_top_at": "Γ", "conduction_bottom_at": "Γ", "valence_spin_splitting_meV": 0, "valence_spin_splitting_coefficient_α_eV_Å": 0, "conduction_spin_splitting_meV": 0, "conduction_spin_splitting_coefficient_α_eV_Å": 0}, "measured": ["Measured: band gap 3.18 eV (powder, optical absorption spectrum)."], "ground_state": {"method": "r²SCAN+rVV10", "program": "dft", "energy_above_hull_meV_per_atom": 0, "magnetic_order": "none"}, "notes_on_the_results": {"notes": ["Without the coupling, the valence edge at Γ has three levels within 171 meV. With it, the second pair of levels there lies 67 meV lower than the first, and the third 224 meV lower. The closest fit to one threefold level has a split-off energy of 123 meV. That doesn't count as a value, since without the coupling another level lies only 120 meV beyond them, and may be among those pairs.", "Without the coupling, the conduction edge isn't a threefold level that lies clear of the other bands, so it gets no split-off energy."]}, "run_times": {"this_property": ["r²SCAN single point (24 atoms, 16 k-points): 11 s on 4 vCPUs (AMD EPYC).", "r²SCAN single point (24 atoms, 72 k-points): 9 s on 16 vCPUs (AMD EPYC).", "r²SCAN single point with band energies (24 atoms, 16 k-points, bands at 32 k-points): 16 s on 16 vCPUs (AMD EPYC).", "r²SCAN single point with band energies (24 atoms, 16 k-points, bands at 4 k-points): 29 s on 4 vCPUs (AMD EPYC).", "r²SCAN+SOC single point with band energies (24 atoms, 16 k-points, with a search for the band edges over many further k-points): 30 s on 16 vCPUs (AMD EPYC).", "Together these used 17 vCPU-minutes."]}}